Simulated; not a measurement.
{"formula": "Ca2Ni2Rh3B4", "space_group": "Fmmm", "property": "relaxed structure and formation energy", "method": {"name": "r²SCAN", "program": "dft", "known_error": "On alloys and other crystals with few anions or none in our tests, it missed measured formation enthalpies by 0.05 eV per atom and volumes by 1.5% on average. Its competing phases and elements may have used any of our builds. Put on one zero, their energies agreed within 0.13 meV per atom in nine of ten, but about one magnetic run in fifty ended in another state."}, "notes": ["A learned potential took the relaxation's first steps, and DFT finished it. No distortion of lower symmetry was looked for, except any that an order of spins or orbitals brings, so the crystal may be unstable against one.", "The hull is built from a list of measured and predicted phases of these elements, in the same method. Most of those were relaxed by a learned potential and then loosely by DFT, which in a few left the potential's cell as it was.", "In our tests the cohesive energies of 22 transition metals missed by 0.4 eV per atom on average, and a compound carries its elements' errors in proportion.", "The states at the Fermi level are averaged over about 0.1 eV.", "A label such as Rh1 counts that element's sites, in the structure's order.", "Our list of phases has no other structure of this formula, so none was compared."], "structure": {"cell": {"a": 5.325, "b": 9.977, "c": 10.788}, "sites": [["Ca", "8i", 0, 0, 0.3517], ["Ni", "8e", 0.25, 0.25, 0], ["Rh", "4a", 0, 0, 0], ["Rh", "8f", 0.25, 0.25, 0.25], ["B", "16m", 0, 0.1621, 0.126]], "relaxed_in": "r²SCAN", "before_relaxation": {"source": "a calculated one, made by putting other elements into a structure from the Materials Project or the Crystallography Open Database and relaxing it with the learned potential PET-OMat", "space_group": "Fmmm", "cell": {"a": 5.372, "b": 10.011, "c": 10.825}, "sites": [["Ca", "8i", 0, 0, 0.3517], ["Ni", "8e", 0.25, 0.25, 0], ["Rh", "4a", 0, 0, 0], ["Rh", "8f", 0.25, 0.25, 0.25], ["B", "16m", 0, 0.1624, 0.1261]]}}, "values": {"formation_energy_eV_per_atom": -0.561, "energy_above_hull_meV_per_atom": 28, "cohesive_energy_eV_per_atom": 5.52, "band_gap_eV": 0.0, "states_at_fermi_level_per_eV_per_atom": 0.33, "unenhanced_sommerfeld_coefficient_mJ_per_K2_per_mol_of_atoms": 0.78, "density_g_per_cm3": 6.37, "volume_Å3_per_atom": 13.03, "magnetic_order": "none", "dimensions_of_bonding": 3, "is_polar": false, "nearest_neighbours_Å": {"Rh–B": 2.08, "Ni–B": 2.1, "Ca–B": 2.92}, "neighbours": {"Ca": "8 B (2 at 2.92, 4 at 3.12 and 2 at 3.38 Å), 6 Rh (4 at 3.03 and 2 at 3.11 Å), 3 Ca (1 at 3.20 and 2 at 3.45 Å) and 4 Ni at 3.25 Å", "Ni": "4 B at 2.10 Å, 2 Ni at 2.66 Å, 4 Rh (2 at 2.70 and 2 at 2.83 Å) and 4 Ca at 3.25 Å", "Rh1": "4 B at 2.11 Å, 4 Ni at 2.83 Å and 4 Ca at 3.11 Å", "Rh2": "4 B at 2.08 Å, 2 Rh at 2.66 Å, 2 Ni at 2.70 Å and 4 Ca at 3.03 Å", "B": "3 Rh (2 at 2.08 and 1 at 2.11 Å), 2 Ni at 2.10 Å and 3 Ca (1 at 2.92 and 2 at 3.12 Å)"}, "lowest_mixture_of_other_formulas": [{"formula": "CaNi2RhB2", "space_group": "P6_422", "share_of_atoms": 0.545, "formation_energy_eV_per_atom": -0.5, "structure_is_from": "our own calculations"}, {"formula": "CaRh2B2", "space_group": "Fddd", "share_of_atoms": 0.455, "formation_energy_eV_per_atom": -0.696, "structure_is_from": "the Materials Project"}], "energy_above_that_mixture_meV_per_atom": 28}, "notes_on_the_results": {"notes": ["The formation energy is relative to fcc Ca, ferromagnetic fcc Ni, fcc Rh and α-rhombohedral B.", "No lower state came from starting with parallel or opposed spins."]}, "run_times": {"relaxation_and_ground_state": ["r²SCAN single point, 7 runs (11 atoms): from 10 s (240 k-points, light settings) to 25 s (240 k-points, spin-polarised, light settings) on 4 vCPUs (AMD EPYC), summing to 2.1 min.", "r²SCAN single point, 5 runs (spin-polarised, light settings): from 9 s (11 atoms, 240 k-points) to 46 s (22 atoms, 128 k-points) on 16 vCPUs (AMD EPYC), summing to 1.7 min.", "r²SCAN relaxation (11 atoms, 256 k-points, 5 steps): 10 s on 16 vCPUs (AMD EPYC).", "r²SCAN single point with band energies (11 atoms, 320 k-points, bands at 298 k-points): 9 s on 16 vCPUs (AMD EPYC).", "Together these used 40 vCPU-minutes."]}}